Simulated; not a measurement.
{"formula": "Nb2PtGa", "space_group": "Pmmm", "property": "Bader charges", "method": {"name": "r²SCAN, with Bader's analysis of the density", "program": "our DFT code", "known_error": "In our tests on over 100 crystals, our DFT code's and VASP's mean charges of an element differed by 0.01 e in the median, and by about 0.3 e at most, in perchlorates, where our DFT code's match a calculation with all the electrons."}, "notes": ["A Bader charge is not an oxidation state: in a salt it's usually smaller, and in an alloy it also counts how the atoms share the space.", "Our own script averages the atoms' charges, and gives any maximum of the density on a bond between two like atoms of a non-metal or metalloid to those atoms.", "Electrons between the atoms, as in an electride, count as an atom's unless the density has a maximum there.", "The values leave out spin–orbit coupling."], "values": {"mean_charges_e": {"Nb": 0.87, "Pt": -1.39, "Ga": -0.35}, "mean_basin_volumes_Å3": {"Nb": 14.5, "Pt": 20.6, "Ga": 15.4}}, "structure": {"cell": {"a": 2.825, "b": 4.129, "c": 5.563}, "sites": [["Nb", "2q", 0, 0, 0.2532], ["Pt", "1f", 0.5, 0.5, 0], ["Ga", "1h", 0.5, 0.5, 0.5]], "relaxed_in": "r²SCAN", "starting_structure": "a calculated one from the Alexandria database"}, "ground_state": {"method": "r²SCAN", "program": "our DFT code", "energy_above_hull_meV_per_atom": 81, "magnetic_order": "none"}, "repeats": [{"of": "Bader's analysis", "report": ["The program critic2 divided VASP's r²SCAN density of our DFT code's structure among the atoms by Bader's method.", "Bader charges, in e, as each element's mean: Nb +0.86, Pt −1.37 and Ga −0.34."]}], "run_times": {"this_property": ["Our DFT code, r²SCAN single point with Bader charges (4 atoms, 3,240 k-points): 44 s on 4 vCPUs (Intel Xeon)."]}}